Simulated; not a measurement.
{"formula": "La3Pd2Pt2Ge4", "space_group": "Immm", "property": "optical response and colour of a metal", "method": {"name": "r²SCAN", "program": "dft", "known_error": "In our tests on 21 metals, its reflectance near 633 nm missed the measured one by 4 percentage points in the median, but by 19 to 28 in copper, TiN and AuAl₂, and in an earlier test by 38 in VN."}, "notes": ["The spectrum is that of independent particles, without local fields or spin–orbit coupling. The free electrons' damping isn't calculated, but taken as 0.1 eV. The transitions between bands are smeared by 0.1 eV, and their lifetimes, which would smooth peaks and dips, are left out.", "A reflectance is a flat surface's at normal incidence, and the colour is that of its mirror reflection in daylight. They and ε are means over polarisations. The film is free-standing and has that mean ε, and the sunlight is AM1.5G. The sphere is far smaller than the wavelength, and a value for a range is a mean over photon energy. The dip is the lowest clear local minimum from 390 to 750 nm, and its place is only rough.", "r²SCAN misplaces the f levels of La, so the transitions from or to them are unreliable.", "The lowest plasmon is taken as the first energy at which ε₁ rises through zero with an ε₂ under 2, or under 5 if that zero is sharp. The strongest peak of energy loss can lie far higher. Over 8 eV ε₁ often grazes zero, so the plasmon can be many eV wide, and another zero could have counted. Its energy hasn't been tested against measurement."], "structure": {"cell": {"a": 4.311, "b": 4.377, "c": 24.941}, "sites": [["La", "2a", 0, 0, 0], ["La", "4j", 0.5, 0, 0.3527], ["Pd", "4i", 0, 0, 0.2488], ["Pt", "4j", 0.5, 0, 0.0975], ["Ge", "4i", 0, 0, 0.4494], ["Ge", "4j", 0.5, 0, 0.1972]], "relaxed_in": "r²SCAN", "starting_structure": "a guess, made by putting other elements into another crystal's structure, and relaxing or resizing it with learned potentials"}, "values": {"unscreened_plasma_energy_of_free_electrons_eV": 3.53, "least_unscreened_plasma_energy_over_polarisations_eV": 2.95, "polarisation_of_plasmon_and_onset": "along a", "lowest_plasmon_eV": 12.78, "interband_onset_eV": null, "reflectance_percent": {"450 nm": 38, "550 nm": 37, "633 nm": 44, "650 nm": 45}, "permittivity_at_633_nm": {"ε1": 0.21, "ε2": 9.4}, "dip_in_reflectance": {"wavelength_nm": 400, "reflectance_percent": 36}, "interband_ε2": {"0.5 eV": 64, "0.75 eV": 36, "1 eV": 26, "1.25 eV": 21, "1.5 eV": 14, "2 eV": 9.2, "3 eV": 9.7, "5 eV": 8.5}, "colour_CIELAB": {"L*": 68, "a*": 4, "b*": 1, "C*": 5}, "sunlight_absorbed_by_an_opaque_piece_percent": 48, "daylight_through_a_10_nm_film_percent": 43, "width_of_hyperbolic_range_eV": 0.0, "absorption_of_a_small_sphere_in_water_um2_per_um3": {"400 to 700 nm": 18, "700 to 1350 nm": 8.6}, "mean_interband_ε2_from_800_to_2500_nm": 29}, "ground_state": {"method": "r²SCAN", "program": "dft", "energy_above_hull_meV_per_atom": 0, "magnetic_order": "none"}, "notes_on_the_results": {"notes": ["The free electrons' plasma energy is 3.53 eV (3.9 along a, 3.7 along b and 2.9 along c). The plasmon is given for light polarised along a, where the crystal conducts best. That polarisation's ε₁ first rises through zero at 1.60 eV, but with an ε₂ of 7.9 that is too damped to count as a plasmon. The lowest zero that is sharp, or has little loss, is the plasmon at 12.78 eV.", "Up to 8 eV, the mean ε₂ of the transitions between bands has a local peak of 12 at 3.6 eV. For light polarised along a, the ε₂ of the transitions between bands is already over 1 at 0.3 eV, the lowest energy that is looked at, so no onset is given. A clear window, in which it stays under 1 just above the plasmon, is looked for only where the plasmon lies under 5 eV.", "At 633 nm, by axis, ε is 4.7 + 9.2i along a, 1.2 + 10i along b and −5.3 + 8.9i along c. Depending on the polarisation, it reflects 35% along a, 40% along b and 56% along c, a contrast of 21 points.", "The absorption of a small sphere of it in water has no strong, clear peak between 0.5 and 5 eV, but rises to 48 μm² per μm³ by 5 eV. The sphere's plasmon needs ε₁ near −3.5 and a small ε₂.", "From 1.61 eV to 2.31 eV, ε₁ is negative for one polarisation and positive for another, and that is the widest of several such stretches. But to count as hyperbolic it has to be larger in size than ε₂ in both, and no such range is 0.05 eV wide. Within that stretch it comes nearest at 1.88 eV, where ε is 4.8 + 8.4i along a, 0.10 + 11i along b and −7.5 + 9.9i along c."]}, "run_times": {"this_property": ["r²SCAN single point with independent-particle optics (11 atoms, 240 k-points, 207 bands, k·p interpolation between the k-points): 5.4 min on 4 vCPUs (AMD EPYC)."]}}